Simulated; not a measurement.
{"formula": "AgZnGaTe3", "space_group": "Cm", "property": "spin–orbit splittings at the band edges", "method": {"name": "r²SCAN with spin–orbit coupling", "program": "dft", "known_error": "In our tests on 11 semiconductors with no atom heavier than tellurium, r²SCAN's split-off energies were typically 5% under the measured ones (in Carrier and Wei, arXiv:cond-mat/0403409), while its gaps are usually too narrow, and its spin splittings have had only one test against measurement (Sakano et al., arXiv:1205.3005)."}, "notes": ["The bands, and so the gap, were made self-consistent with spin–orbit coupling, with no atom moved.", "Coordinates of k are in the reciprocal axes of the conventional cell.", "The remaining notes are on the crystal's structure and ground state.", "r²SCAN+rVV10 puts Cu's and Ag's filled d levels too high, so such a compound's gap is typically 0.6 to 1.1 eV too narrow, and can close.", "With spin–orbit coupling a gap in r²SCAN+rVV10 is usually too narrow, so it needn't be nearer the real one than the gap without."], "caution": "Some of these results are doubtful; see the notes after them.", "structure": {"cell": {"a": 14.477, "b": 4.325, "c": 6.267, "beta": 115.56}, "sites": [["Ag", "2a", 0, 0, 0], ["Zn", "2a", 0.333, 0, 0.3277], ["Ga", "2a", 0.6648, 0, 0.675], ["Te", "2a", 0.1721, 0, 0.4285], ["Te", "2a", 0.4974, 0, 0.7259], ["Te", "2a", 0.827, 0, 0.0823]], "relaxed_in": "r²SCAN+rVV10", "starting_structure": "a calculated one, made by putting other elements into a structure from the Materials Project or the Crystallography Open Database and relaxing it with the learned potential PET-OMat"}, "values": {"r²SCAN_gap_without_the_coupling_eV": 0.53, "r²SCAN_gap_with_the_coupling_eV": 0.42, "valence_top_at": "near k = (0.03, 0, 0)", "conduction_bottom_at": "Γ", "valence_spin_splitting_meV": 9, "valence_spin_splitting_coefficient_α_eV_Å": 0.3, "conduction_spin_splitting_meV": 1, "conduction_spin_splitting_coefficient_α_eV_Å": 0.36}, "ground_state": {"method": "r²SCAN+rVV10", "program": "dft", "energy_above_hull_meV_per_atom": 17, "magnetic_order": "none"}, "notes_on_the_results": {"notes": ["r²SCAN's gap with the coupling, 0.42 eV, is well under HSE06's with spin–orbit coupling, 0.83, which can make the spin splittings many times too large.", "Without the coupling, neither edge is a threefold level that lies clear of the other bands, so no split-off energy is given.", "Spins at the valence edge: the band's two branches lie 9.4 meV apart. The edge lies 0.016 Å⁻¹ from Γ, where time reversal makes them meet, and 2.3 meV higher than the band there. Near Γ they part by 2αk, with a linear coefficient α of 0.30 eV Å roughly across [1 0 −3] and next to nothing along it. The spins circle round the point at right angles to k, in Rashba's pattern. Their component along any one axis makes up at most 52% of their squared length, with each direction of k weighted by its splitting squared.", "Spins at the conduction edge: the band's two branches lie 1.4 meV apart. Near Γ they part by 2αk, with a linear coefficient α of 0.36 eV Å along [0 1 0], 0.19 along [3 0 1], and next to nothing at right angles to both. The spins mix Rashba's pattern with Dresselhaus's. Their component along any one axis makes up at most 77% of their squared length, with each direction of k weighted by its splitting squared."]}, "run_times": {"this_property": ["r²SCAN single point, 2 runs (6 atoms): 7 s (48 k-points) and 10 s (192 k-points) on 4 vCPUs.", "r²SCAN single point with band energies, 2 runs (6 atoms, 135 k-points): 14 s (bands at 16 k-points) and 64 s (bands at 204 k-points) on 4 vCPUs (Intel Xeon).", "r²SCAN+SOC single point with band energies (6 atoms, 100 k-points, with a search for the band edges): 85 s on 16 vCPUs (AMD EPYC).", "Together these used 29 vCPU-minutes."]}}